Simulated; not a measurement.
{"formula": "Ba2MnTe3", "space_group": "Pnma", "property": "effective masses", "method": {"name": "r²SCAN+rVV10 without spin–orbit coupling or phonons, as the bare bands' conductivity masses, averaged over each edge's carriers at 300 K", "program": "The DFT code and BoltzTraP2 26.3.1", "known_error": "We have no test on magnets, whose masses depend strongly on the functional."}, "notes": ["A carrier's mass is the harmonic mean over directions.", "The distance to the next band is the least at one k-point, among the states within 0.1 eV of the edge.", "The masses are averaged over magnetic domains.", "Spin–orbit coupling on its heavy atoms can change the masses markedly.", "The moments are held in their order, which a real crystal may have lost at 300 K. Another order, even of nearly the same energy, can halve or double a heavy mass.", "The remaining notes are on the crystal's structure and ground state.", "Without a U, the gap in r²SCAN+rVV10 of a compound with moments on an open d shell can be several times too narrow.", "With spin–orbit coupling a gap in r²SCAN+rVV10 is usually too narrow, so it needn't be nearer the real one than the gap without.", "r²SCAN+rVV10 can choose the wrong magnetic order, or give one to a crystal that really has none."], "caution": "The crystal's structure or ground state is in some doubt; see the notes after the results.", "structure": {"cell": {"a": 9.706, "b": 4.737, "c": 18.956}, "sites": [["Ba", "4c", 0.0805, 0.25, 0.2121], ["Ba", "4c", 0.2481, 0.25, 0.9583], ["Mn", "4c", 0.1309, 0.25, 0.6354], ["Te", "4c", -0.0001, 0.25, 0.3993], ["Te", "4c", 0.186, 0.25, 0.7757], ["Te", "4c", 0.3802, 0.25, 0.5714]], "relaxed_in": "r²SCAN+rVV10", "starting_structure": "a measured one from the Crystallography Open Database"}, "values": {"electron_mass_mₑ": 0.58, "electron_masses_by_direction_mₑ": {"along b": 0.41, "along a": 0.68, "along c": 0.81}, "electron_density_of_states_mass_mₑ": 0.57, "effective_density_of_conduction_states_at_300_K_per_cm3": 1.1e+19, "distance_to_the_next_conduction_band_of_its_spin_eV": 0.07, "hole_mass_mₑ": 1.6, "hole_masses_by_direction_mₑ": {"along c": 0.94, "along a": 1.6, "along b": 3.8}, "hole_density_of_states_mass_mₑ": 1.5, "effective_density_of_valence_states_at_300_K_per_cm3": 4.4e+19, "distance_to_the_next_valence_band_of_its_spin_eV": 0.0}, "ground_state": {"method": "r²SCAN+rVV10", "program": "dft", "energy_above_hull_meV_per_atom": 0, "magnetic_order": "antiferromagnetic"}, "notes_on_the_results": {"notes": ["The magnetic cell is twice as large as the crystal's primitive cell. That folds the bands, so the next band can be the same one, brought from another wavevector.", "The remaining notes are on the crystal's structure and ground state.", "The ground state's band edges weren't searched for again with spin–orbit coupling, so its gap with that may be too wide."]}, "run_times": {"this_property": ["r²SCAN+rVV10 single point with band energies, 9 runs (48 atoms, 24 k-points, spin-polarised): from 1.7 min (bands at 15 k-points) to 13 min (bands at 160 k-points) on 16 vCPUs (AMD EPYC), summing to 75 min.", "BoltzTraP2, band interpolation and Boltzmann transport (48 atoms, 22 bands, 454 irreducible k-points): 11 s on 4 vCPUs (AMD EPYC).", "Together these used 20 vCPU-hours."]}}